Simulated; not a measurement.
{"formula": "Sr2ZnBi2", "space_group": "Cmc2_1", "property": "orbital make-up of the electronic states", "method": {"name": "r²SCAN+rVV10, with Löwdin's projections of the states", "program": "our DFT code", "known_error": "In our tests on 61 crystals, our DFT code and VASP agreed within 0.05 eV on a centre and 1 point on a share nine times in ten, but another choice of orbitals often changes a share by 10 to 60% of itself, and typically moves a centre by 0.1 eV, or by 0.3 for an early metal's d and 0.7 for a metal's p."}, "notes": ["Our DFT code projects the states on free atoms' orbitals, made orthogonal by Löwdin's method, and our own script averages over energy, so counts and shares are approximate.", "A shell's centre is the mean energy of the middle 80% of its filled states, over all its element's atoms, and its marks are the means around their 10% and 90% points. Its count includes its share of the bonds, so a formally empty shell has one too.", "In our tests against measurement (in arXiv:1505.05245 and arXiv:2007.11150), r²SCAN put the d states of Zn and Cd 1.6 to 3.2 eV too high.", "Energies are from the valence-band top, and states are counted down to −17 eV. A shell may have gaps between its marks, so its centre is a mean and needn't be a level. Weight in a distant band can pull a mark far out, and the centre too.", "The shares of the highest filled and the lowest empty state are means over any states that are degenerate with them. Those within 0.3 eV can differ, since a flatter band nearby can outweigh that state.", "The rest of the states lies in shells that aren't named, such as most elements' outer s, or in no orbital, as between the atoms. At the lowest empty state it is so large that the named shells are a poor description. Most metals' empty p shells aren't projected on, so their neighbours' counts and shares take in part of that weight.", "The empty d shell of Sr is projected on for the shares, and not for the counts.", "The d shell of Sr is wide enough to take in part of the neighbours' states, so its weight in the filled states can be too high.", "These states are calculated without spin–orbit coupling, which would split Bi 6p, and could mix or swap the make-up of the band edges.", "The remaining notes are on the crystal's structure and ground state.", "Without spin–orbit coupling, the gap in r²SCAN+rVV10 of a compound of Pb, Bi or Po can be far wider than the real one, as it is in PbTe and Bi₂Te₃.", "With spin–orbit coupling a gap in r²SCAN+rVV10 is usually too narrow, so it needn't be nearer the real one than the gap without."], "values": {"filled_shells": {"Zn 3d": {"electrons_per_atom": 10.0, "centre_eV": -7.36, "lower_mark_eV": -7.4, "upper_mark_eV": -7.3}, "Bi 6s": {"electrons_per_atom": 1.8, "centre_eV": -10.59, "lower_mark_eV": -10.9, "upper_mark_eV": -8.9}, "Bi 6p": {"electrons_per_atom": 4.8, "centre_eV": -1.82, "lower_mark_eV": -3.8, "upper_mark_eV": -0.8}}, "shares_within_0.3_eV_of_the_valence_band_top_percent": {"Bi 6p": 81, "Sr 4d": 14, "Zn 3d": 1, "the rest": 3}, "shares_within_0.3_eV_of_the_conduction_band_bottom_percent": {"Bi 6p": 33, "Sr 4d": 19, "Bi 6s": 12, "the rest": 36}, "shares_of_the_highest_filled_state_percent": {"Bi 6p": 91, "Sr 4d": 6, "Zn 3d": 1, "the rest": 2}, "shares_of_the_lowest_empty_state_percent": {"Bi 6p": 33, "Bi 6s": 16, "Sr 4d": 10, "the rest": 42}}, "structure": {"cell": {"a": 4.759, "b": 17.788, "c": 7.866}, "sites": [["Sr", "4a", 0, 0.0222, 0], ["Sr", "4a", 0, 0.207, 0.3147], ["Zn", "4a", 0, 0.4122, 0.1533], ["Bi", "4a", 0, 0.1652, 0.7371], ["Bi", "4a", 0, 0.4312, 0.7837]], "relaxed_in": "r²SCAN+rVV10", "starting_structure": "a calculated one from the Open Quantum Materials Database"}, "ground_state": {"method": "r²SCAN+rVV10", "program": "our DFT code", "energy_above_hull_meV_per_atom": 20, "magnetic_order": "none"}, "notes_on_the_results": {"notes": ["The remaining notes are on the crystal's structure and ground state.", "The crystal lies 20 meV per atom above another structure of this formula, one built by analogy with a form of Ba₂ZnBi₂, in space group Ibam."]}, "run_times": {"this_property": ["Our DFT code, r²SCAN+rVV10 single point with density of states, 2 runs (10 atoms, 196 k-points, 1,008-point k-mesh for the density of states): 68 to 75 s each on 16 vCPUs (AMD EPYC).", "Of these, the runs added for the analysis of the shells (methods run: r²SCAN+rVV10) used 20 vCPU-minutes.", "Of these, the runs added for the analysis of the band edges (methods run: r²SCAN+rVV10) used 18 vCPU-minutes.", "A calculation may also rest on runs that weren't added for it."]}}